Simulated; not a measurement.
{"formula": "PtSe2", "space_group": "P-3m1", "property": "the electronic and static permittivities, Born charges and optical vibrations at Γ", "method": {"name": "the dielectric response, starting from the crystal as relaxed in RPBE", "program": "our DFT code", "run_in": "RPBE", "as_run": ["Our DFT code calculated the response to a field and the vibrations at Γ by perturbation theory in RPBE, for the relaxed crystal. The k-mesh may be coarse for the vibrations. It wasn't refined further, since a small error in their forces would change the static permittivity by under 4%."], "by_quantity": ["birefringence: RPBE, of the electrons alone, at long wavelengths; in size", "refractive index: RPBE, of the electrons alone, at long wavelengths"], "in_general": "Perturbation theory gives the electronic permittivity and, except in most magnets, the Born charges. Where it can't take the ground state's functional, another stands in. Harmonic vibrations give the ions' part. Against measurements, r²SCAN's electronic permittivity was typically 5% off (HSE06's 2%), at worst 31% high or 66% low, and the top frequency 3%. Across 120 crystals, r²SCAN's static permittivity was typically 4% off below 20, and 21% above. Our DFT code gives the electrons' response and force constants. A repeat uses VASP. Our own scripts take slopes where runs give only forces or Berry phases, impose symmetry and sum rules, find the modes, and apply Gonze and Lee's formulas.", "caveats": ["In our tests r²SCAN's ε∞ was 7% above measurement in GaAs, but 29% in Cu₂O, whose band edge has d states."]}, "notes": ["Our DFT code calculated the response to a field and the vibrations at Γ by perturbation theory in RPBE, for the relaxed crystal. The k-mesh may be coarse for the vibrations. It wasn't refined further, since a small error in their forces would change the static permittivity by under 4%."], "caution": "Some of these results are doubtful; see the notes after them.", "values": {"electronic_permittivity": 9.75, "static_permittivity": 10.2, "refractive_index": 3.122, "birefringence": 2.016, "lowest_optical_vibration_at_Γ_in_cm⁻¹": 166, "highest_vibration_at_Γ_without_the_longitudinal_shift_in_cm⁻¹": 219, "highest_vibration_at_Γ_with_the_longitudinal_shift_in_cm⁻¹": 219}, "structure": {"cell": {"a": 3.778, "c": 7.95}, "sites": [["Pt", "1a", 0, 0, 0], ["Se", "2d", "1/3", "2/3", 0.1647]], "relaxed_in": "RPBE", "starting_structure": "a measured one from the Crystallography Open Database"}, "notes_on_the_results": {"notes": ["Electronic permittivity ε∞, with the ions held: 13.29 in the plane of a and b and 2.66 along c, with a mean of 9.75. Well below the gap and above the vibrations, the mean gives a refractive index of 3.122, and the birefringence is 2.016, with the lower index for a field along c. In RPBE, whose gaps are usually too narrow, the least direct gap is only 1.39 eV, so the index and the figures that follow from it may be too large. In our tests r²SCAN's ε∞ was 7% above measurement in GaAs, but 29% in Cu₂O, whose band edge has d states.", "Born charges in e, as means over directions: Pt +1.57 (principal values −0.03, +2.36 and +2.36), Se −0.78 (principal values −1.18, −1.18 and +0.02).", "Static permittivity, with the ions free and the cell held: 14.0 in the plane of a and b and 2.66 along c, with a mean of 10.2. Of the 0.50 that the ions add to the mean, 0.50 comes from the vibration at 208 cm⁻¹ (kinetic energy 55% Se and 45% Pt). The polar vibrations' mean frequency, weighted by what each adds and taken over inverse squares, is 208 cm⁻¹.", "Optical vibrations at Γ, without the longitudinal shift, in cm⁻¹: 166 (×2), 193, 208* (×2), 219*. Those marked * are infrared-active. The lowest one's kinetic energy is 100% Se, and the highest one's 55% Se and 45% Pt. With the field that a long polar wave brings, the highest frequency in any direction is 219 cm⁻¹."], "on_the_method": {"caveats": ["In RPBE, whose gaps are usually too narrow, the least direct gap is only 1.39 eV, so the index and the figures that follow from it may be too large.", "Its layers, chains or molecules are all but unbound in this functional, so its volume probably depends on where the relaxation stopped."]}}, "run_times": {"this_calculation": ["Our DFT code, RPBE DFPT Γ-point phonons, permittivity and Born charges with their ground state (3 atoms, 243 k-points, 400-point k-mesh for the field's response in a reduced basis): 1.7 min on 4 vCPUs (Intel Xeon)."]}}